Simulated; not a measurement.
{"formula": "NaNpBr4", "space_group": "Imma", "property": "magnetic ground state among collinear orders", "method": {"name": "r²SCAN+U (U = 1 eV on Np)", "program": "dft", "known_error": "Our tests don't give its error for the magnetic order of a compound of Np or Pu, and it can choose the wrong order, or give one to a crystal that really has none."}, "notes": ["The moments are spins alone, and a site's is that within a sphere whose radius is about 0.4 of its atom's shortest bond.", "The values with spin–orbit coupling rest on a further run, with no atom moved and the spins started along c. All the others leave it out. A small change in an actinide's spin doesn't show that the coupling matters little.", "The moments on neptunium are the spins alone, without the orbital moment, which opposes the spin and is usually as large or larger. The real moments on neptunium, and their order, may be quite different, or they may vanish.", "With spin–orbit coupling a gap in r²SCAN+U is usually too narrow, so it needn't be nearer the real one than the gap without."], "caution": "Some of these results are doubtful; see the notes after them.", "structure": {"cell": {"a": 8.379, "b": 8.805, "c": 12.074}, "sites": [["Na", "4c", 0.25, 0.25, 0.25], ["Np", "4a", 0, 0, 0], ["Br", "8h", 0, 0.0179, 0.2367], ["Br", "8i", 0.2352, 0.25, 0.9991]], "relaxed_in": "r²SCAN+U (U = 1 eV on Np)", "starting_structure": "a calculated one from the Alexandria database"}, "values": {"magnetic_order": "antiferromagnetic", "kind_of_order_is_decided_in_this_method": false, "net_moment_μB_per_formula_unit": 0.0, "site_moments_μB": {"Np": [3.76, -3.76]}, "with_spin_orbit": {"sizes_of_spin_moments_μB": {"Np": 3.63}}, "without_it_on_the_same_k_points": {"sizes_of_spin_moments_μB": {"Np": 3.76}}, "list_of_orders": [{"order": "the ground state's order (spins opposed in all of the Np–Np pairs at 4.40 Å and all at 7.35 Å)", "energy_meV_per_magnetic_atom": -0.2}, {"order": "spins opposed in all of the Np–Np pairs at 4.40 Å and half at 7.35 Å", "energy_meV_per_magnetic_atom": -0.2}, {"order": "spins opposed in all of the Np–Np pairs at 4.40 Å and none at 7.35 Å", "energy_meV_per_magnetic_atom": -0.2}, {"order": "spins opposed in half of the Np–Np pairs at 4.40 Å and half at 7.35 Å", "energy_meV_per_magnetic_atom": -0.1}, {"order": "parallel spins", "energy_meV_per_magnetic_atom": 0}]}, "ground_state": {"method": "r²SCAN+U", "program": "dft", "energy_above_hull_meV_per_atom": 46}, "notes_on_the_results": {"notes": ["By their coarse meshes of k-points, the list's energies can be several meV off.", "The lowest orders that were compared lie within 1 meV per magnetic atom of each other, so in this method the crystal would order only below about 10 K, if at all, unless other pairs of spins couple more strongly.", "The magnetic order is undecided, since the lowest states are too close to rank with confidence. One of them has a net moment of 4.0 μB per formula unit, and the values are for another. Spins are opposed in all of the Np–Np pairs at 4.40 Å. The spins form alternating (011) layers, 3.6 Å apart.", "This is the lowest state found from seven collinear starts. The list's distances and energies, per Np, are from rougher runs with fewer k-points, on the structure relaxed from parallel spins. With the full k-points, and relaxed only where that promised a gain, this state lies 0.1 meV per Np below parallel spins. Relaxing this order promised next to no gain, so its structure is the one to which the parallel start relaxed. The gap depends on the order: in r²SCAN+U and on the same k-points, another state, with a net moment of 4.0 μB per formula unit, has a gap that is 0.21 eV narrower. The list leaves out further states, from 0.0 up.", "The electrons with a U may settle in several states, and this is the lowest that a search found in this cell. A run that starts from free atoms' orbitals, with high parallel spins, ends instead in another insulating state. That lies 37 meV per atom above the lowest state that a search of the orbitals finds, with both on a starting guess that a learned potential had relaxed and DFT hadn't."]}}